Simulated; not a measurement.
{"formula": "Zr4Co3", "space_group": "C2/m", "property": "orbital make-up of the electronic states", "method": {"name": "r²SCAN, with Löwdin's projections of the states", "program": "our DFT code", "known_error": "In our tests on 61 crystals, our DFT code and VASP agreed within 0.05 eV on a centre and 1 point on a share nine times in ten, but another choice of orbitals often changes a share by 10 to 60% of itself, and typically moves a centre by 0.1 eV, or by 0.3 for an early metal's d and 0.7 for a metal's p."}, "notes": ["Our DFT code projects the states on free atoms' orbitals, made orthogonal by Löwdin's method, and our own script averages over energy, so counts and shares are approximate.", "A shell's centre is the mean energy of the middle 80% of its filled states, over all its element's atoms, and its marks are the means around their 10% and 90% points. Its count includes its share of the bonds, so a formally empty shell has one too.", "Energies are from the Fermi level, and states are counted down to −12 eV, or −17 for Zr 4d. A shell may have gaps between its marks, so its centre is a mean and needn't be a level. Weight in a distant band can pull a mark far out, and the centre too.", "Densities of states are of both spins, and are converged to about 5%, except beside narrow peaks and in dips. Those at the Fermi level are averaged over about 0.1 eV, so beside a steep edge they take in its tail.", "The rest of the states lies in shells that aren't named, such as most elements' outer s, or in no orbital, as between the atoms. Most metals' empty p shells aren't projected on, so their neighbours' counts and shares take in part of that weight.", "The remaining notes are on the crystal's structure and ground state.", "r²SCAN puts the magnetic metals Cr, Fe and Co too low in energy beside many of their compounds, so one that has been made can seem unstable, most of all where that element is among its competing phases."], "caution": "The crystal's structure or ground state is in some doubt; see the notes after the results.", "values": {"filled_shells": {"Zr 4d": {"electrons_per_atom": 3.1, "centre_eV": -2.07, "lower_mark_eV": -3.6, "upper_mark_eV": -0.4}, "Co 3d": {"electrons_per_atom": 7.9, "centre_eV": -2.03, "lower_mark_eV": -3.1, "upper_mark_eV": -1.0}}, "states_at_the_fermi_level_per_eV_per_atom": 0.7, "mean_states_per_eV_per_atom_in_ranges_from_the_fermi_level": {"−1.5 to 0 eV": 1.1, "−0.3 to 0 eV": 0.71, "0 to 0.3 eV": 0.8, "0 to 1.5 eV": 1.0}, "shares_at_the_fermi_level_percent": {"Zr 4d": 56, "Co 3d": 26, "the rest": 18}, "states_at_the_fermi_level_per_eV_per_atom_of_its_element": {"Zr 4d": 0.68, "Co 3d": 0.44}}, "structure": {"cell": {"a": 12.331, "b": 4.061, "c": 5.36, "beta": 109.57}, "sites": [["Zr", "4i", 0.1582, 0, 0.8003], ["Zr", "4i", 0.4087, 0, 0.7101], ["Co", "2a", 0, 0, 0], ["Co", "4i", 0.2248, 0, 0.309]], "relaxed_in": "r²SCAN", "starting_structure": "a calculated one from the Alexandria database"}, "ground_state": {"method": "r²SCAN", "program": "our DFT code", "energy_above_hull_meV_per_atom": 173, "magnetic_order": "antiferromagnetic", "kind_of_order_is_decided_in_this_method": false}, "notes_on_the_results": {"notes": ["Within 1.5 eV of the Fermi level the density of states, per eV and atom and averaged over about 0.1 eV, is highest (1.94) at the lower end of that range. Within 1.5 eV of the Fermi level it is lowest (0.66) at −0.10 eV.", "The remaining notes are on the crystal's structure and ground state.", "The magnetic order is undecided, since the lowest states are too close to rank with confidence. Only some starts reach its moments, and DFT often gives such a metal moments that the real one lacks, so this one's may not be real."]}, "run_times": {"this_property": ["Our DFT code, r²SCAN single point with density of states (14 atoms, 9×9×9 k-mesh, 17×17×17 k-mesh for the density of states, spin-polarised): 11 min on 16 vCPUs (Intel Xeon)."]}}